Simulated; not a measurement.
{"formula": "Mg14AgSn", "space_group": "P4/mmm", "property": "plasma frequency and Fermi velocity", "method": {"name": "r²SCAN", "program": "The DFT code and BoltzTraP2 26.3.1", "known_error": "In our tests on 28 metals, its plasma frequencies missed the measured ones by 13% in the median and were mostly too high, most of all in the magnets Fe and FeSn, at 1.7 and 2.6 times the measured."}, "notes": ["BoltzTraP2 interpolated the bands from 14896 irreducible k-points. The sums over the Fermi surface are at 300 K, without spin–orbit coupling. The plasma frequency is Drude's, unscreened. All electrons are taken to have one mean free path λ, which isn't calculated. Correlations that make electrons heavier are left out."], "values": {"plasma_frequency_eV": 5.99, "rms_fermi_velocity_1e5_m_per_s": 8.84, "resistivity_times_mean_free_path_1e-16_ohm_m2": 12.7, "lowest_plasma_frequency_eV": 5.95, "highest_plasma_frequency_eV": 6.08, "resistivity_times_mean_free_path_along_best_axis_1e-16_ohm_m2": 12.5, "resistivity_times_mean_free_path_along_worst_axis_1e-16_ohm_m2": 12.8}, "structure": {"cell": {"a": 6.291, "c": 8.864}, "sites": [["Mg", "1a", 0, 0, 0], ["Mg", "1c", 0.5, 0.5, 0], ["Mg", "2e", 0, 0.5, 0.5], ["Mg", "2f", 0, 0.5, 0], ["Mg", "8r", 0.2451, 0.2451, 0.2596], ["Ag", "1b", 0, 0, 0.5], ["Sn", "1d", 0.5, 0.5, 0.5]], "relaxed_in": "r²SCAN", "starting_structure": "a calculated one from the Alexandria database"}, "ground_state": {"method": "r²SCAN", "program": "dft", "energy_above_hull_meV_per_atom": 52, "magnetic_order": "none"}, "notes_on_the_results": {"notes": ["The plasma frequency is 5.95 eV in the ab plane and 6.08 along c, with a root mean square of 5.99. On their own k-mesh, these sums have 0.39 states per eV and atom at the Fermi level.", "The resistivity times λ is 12.8 × 10⁻¹⁶ Ω m² in the ab plane and 12.5 along c, with a harmonic mean of 12.7."]}, "run_times": {"this_property": ["r²SCAN single point with band energies, 28 runs (16 atoms, 150 k-points): from 8 s (bands at 32 k-points) to 83 s (bands at 1,655 k-points) on 16 vCPUs (AMD EPYC), summing to 21 min.", "BoltzTraP2, band interpolation and Boltzmann transport, 6 runs (16 atoms, 8 bands): from 6 s (32 irreducible k-points) to 51 s (2,640 irreducible k-points) on 4 vCPUs (Intel Xeon), summing to 97 s.", "BoltzTraP2, band interpolation and Boltzmann transport, 2 runs (16 atoms, 8 bands): 4.2 min (7,260 irreducible k-points) and 31 min (14,896 irreducible k-points) on 32 vCPUs.", "Together these used 25 vCPU-hours."]}}